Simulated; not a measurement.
{"formula": "IrV3O9", "space_group": "C2/c", "property": "orbital make-up of the electronic states", "method": {"name": "r²SCAN+U (U = 1 eV on V), with Löwdin's projections of the states", "program": "our DFT code", "known_error": "In our tests on eleven compounds of Cr to Ni, VASP's U, which acts on other orbitals than our DFT code's, gave the d states 1 to 9 points more of the valence edge, in one made the lowest empty state another band's, and moved the d states' centre up by up to 0.4 eV and the anion's p down by up to 0.6 in the five where those were compared, while another choice of orbitals often changes a share by 10 to 60% of itself."}, "notes": ["Our DFT code projects the states on free atoms' orbitals, made orthogonal by Löwdin's method, and our own script averages over energy, so counts and shares are approximate.", "A shell's centre is the mean energy of the middle 80% of its filled states, over all its element's atoms, and its marks are the means around their 10% and 90% points. Its count includes its share of the bonds, so a formally empty shell has one too.", "What a shell has below the lowest energy that is counted, as in the 2s bands of N, O and F, is left out, so its count can be short.", "Energies are from the valence-band top, and states are counted down to −12 eV. A shell may have gaps between its marks, so its centre is a mean and needn't be a level. Weight in a distant band can pull a mark far out, and the centre too.", "The U lowers the filled states of the shell that it acts on and raises the empty ones, so these figures depend on its size.", "The shares of the highest filled and the lowest empty state are means over any states that are degenerate with them. Those within 0.3 eV can differ, since a flatter band nearby can outweigh that state.", "The rest of the states lies in shells that aren't named, such as most elements' outer s, or in no orbital, as between the atoms. Most metals' empty p shells aren't projected on, so their neighbours' counts and shares take in part of that weight.", "These states are calculated without spin–orbit coupling, which would split Ir 5d.", "The remaining notes are on the crystal's structure and ground state.", "In our tests on oxides, the gap in r²SCAN with a U missed measured ones by 0.5 eV on average, and was about as often too wide as too narrow."], "structure": {"cell": {"a": 14.066, "b": 6.984, "c": 10.05, "beta": 125.99}, "sites": [["Ir", "4c", 0.25, 0.25, 0], ["V", "4e", 0, 0.4751, 0.25], ["V", "8f", 0.1223, 0.1002, 0.1815], ["O", "4a", 0, 0, 0], ["O", "8f", 0.0734, 0.3271, 0.1958], ["O", "8f", 0.1023, 0.3916, 0.9099], ["O", "8f", 0.1619, 0.0391, 0.8421], ["O", "8f", 0.2319, 0.1254, 0.1618]], "relaxed_in": "r²SCAN+U (U = 1 eV on V)", "starting_structure": "a calculated one from the Alexandria database"}, "values": {"filled_shells": {"Ir 5d": {"electrons_per_atom": 6.7, "centre_eV": -3.07, "lower_mark_eV": -7.1, "upper_mark_eV": -0.3}, "V 3d": {"electrons_per_atom": 2.9, "centre_eV": -5.02, "lower_mark_eV": -6.7, "upper_mark_eV": -1.7}, "O 2p": {"electrons_per_atom": 4.8, "centre_eV": -4.44, "lower_mark_eV": -6.6, "upper_mark_eV": -2.5}}, "shares_within_0.3_eV_of_the_valence_band_top_percent": {"Ir 5d": 55, "O 2p": 32, "V 3d": 11, "the rest": 2}, "shares_within_0.3_eV_of_the_conduction_band_bottom_percent": {"V 3d": 73, "O 2p": 14, "Ir 5d": 8, "the rest": 5}, "shares_of_the_highest_filled_state_percent": {"Ir 5d": 56, "O 2p": 35, "V 3d": 7, "the rest": 2}, "shares_of_the_lowest_empty_state_percent": {"V 3d": 68, "Ir 5d": 15, "O 2p": 10, "the rest": 7}}, "ground_state": {"method": "r²SCAN+U", "program": "our DFT code", "energy_above_hull_meV_per_atom": 17, "magnetic_order": "none"}, "run_times": {"this_property": ["Our DFT code, r²SCAN+U single point with density of states (26 atoms, 5×5×5 k-mesh, 10×10×10 k-mesh for the density of states): 2.0 min on 16 vCPUs (AMD EPYC)."]}}